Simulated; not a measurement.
{"formula": "Ca6RuO8", "space_group": "Fm-3m", "property": "electric field gradients and quadrupole couplings", "method": {"name": "r²SCAN", "program": "dft", "known_error": "In our tests on 74 crystals, none a known magnet or with a U, 83 quadrupole couplings lay typically 10% from the measured ones, but small ones can be far off, and in four salts with nearly degenerate d orbitals Fe's Mössbauer splittings were mostly 1.6 to 3 times too large."}, "notes": ["The gradients are for atoms at rest. Vzz is the tensor's principal value of largest size. A coupling is the size of eQVzz/h, for the isotope's tabulated quadrupole moment Q (Stone, IAEA, INDC(NDS)-0833, 2021). A site's number counts its element's sites in the structure's order.", "The remaining notes are on the crystal's structure and ground state.", "r²SCAN can choose the wrong magnetic order, or give one to a crystal that really has none."], "caution": "The crystal's structure or ground state is in some doubt; see the notes after the results.", "values": {"sites": {"Ca": {"Vzz_1e21_V_per_m2": 3.09, "asymmetry": 0.47, "isotope": "43Ca", "quadrupole_coupling_size_MHz": 3.04, "highest_NQR_line_MHz": 0.637}, "Ru": {"Vzz_1e21_V_per_m2": 17.1, "asymmetry": 0.0, "isotope": "101Ru", "quadrupole_coupling_size_MHz": 190, "highest_NQR_line_MHz": 57.1}, "O1": {"Vzz_1e21_V_per_m2": -0.54, "asymmetry": 0.0, "Vzz_axis": "along ⟨100⟩ (towards a neighbouring Ca)", "isotope": "17O", "quadrupole_coupling_size_MHz": 0.333, "highest_NQR_line_MHz": 0.1}, "O2": {"Vzz_1e21_V_per_m2": 7.95, "asymmetry": 0.4, "Vzz_axis": "along ⟨100⟩ (towards a neighbouring Ru)", "isotope": "17O", "quadrupole_coupling_size_MHz": 4.92, "highest_NQR_line_MHz": 1.43}}}, "structure": {"cell": {"a": 9.431}, "sites": [["Ca", "24d", 0, 0.25, 0.25], ["Ru", "4a", 0, 0, 0], ["O", "8c", 0.25, 0.25, 0.25], ["O", "24e", 0.2183, 0, 0]], "relaxed_in": "r²SCAN", "starting_structure": "a calculated one, made by putting other elements into a structure from the Materials Project or the Crystallography Open Database and relaxing it with the learned potential PET-OMat"}, "ground_state": {"method": "r²SCAN", "program": "dft", "energy_above_hull_meV_per_atom": 10, "magnetic_order": "antiferromagnetic"}, "notes_on_the_results": {"notes": ["By Löwdin's projections, O1's p orbital along the axis of Vzz holds 1.70 electrons, and the two across it 1.69 each on average; O2's p orbital along the axis of Vzz holds 1.55 electrons, and the two across it 1.73 each on average. These counts move charge from anions to cations, so they compare only between sites with like neighbours, and to about 0.03 electron. In our tests an imbalance of under 0.2 electron followed the gradient poorly.", "The structure's symmetry would allow no gradient at O1, but the magnetic order, or a distortion too slight to be shown, breaks that symmetry.", "The gradients are those of the magnetic state, whose order, uneven filling of the orbitals or slight distortion can give a site a gradient or an asymmetry that the structure's symmetry forbids. Where it makes a site's atoms differ, the largest is given. Vzz runs from +5.76 to +7.95 at O2 and from +2.85 to +3.09 at Ca. An NQR line leaves out the hyperfine field of that order, which would split it.", "The remaining notes are on the crystal's structure and ground state.", "In its magnetic order, a distortion strains the crystal by up to 0.5% and shifts atoms by up to 0.05 Å, which is averaged out in the structure that is given.", "Without a U, the gap in r²SCAN of a compound with moments on an open d shell can be several times too narrow.", "The ground state leaves out spin–orbit coupling, which is strong on Ru, and can change or remove the moments, and with them the order and any gap."]}, "run_times": {"this_property": ["r²SCAN single point with electric field gradients (30 atoms, 96 k-points, spin-polarised): 17 s on 16 vCPUs (AMD EPYC).", "r²SCAN single point (30 atoms, 96 k-points, spin-polarised): 19 s on 16 vCPUs (AMD EPYC).", "Together these used 9.6 vCPU-minutes."]}}